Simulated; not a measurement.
{"what": "The passage of one Ti atom through monolayer h-BN with a four-atom hole (one N and its three neighbours) whose 6 rim atoms each carry one H.", "series": ["Metals through monolayer h-BN with a four-atom hole (one N and its three neighbours) whose 6 rim atoms each carry one H (the metal changes)", "Ti through openings in monolayer h-BN (the opening changes)"], "method": "Plane-wave PAW DFT in our DFT code, with a smooth cutoff about 510 eV, Gaussian smearing of 0.01 eV, a dipole correction and a search for lower electronic states at each minimum and top. Structures, and every value that names no other method, are from r²SCAN+rVV10 on Γ alone, at its own lattice constant. The values of HSE06+rVV10, rev-vdW-DF2, RPBE are single points at those structures, and not their own minima or saddles. HSE06's rVV10 has our DFT code's own fitted damping. RPBE has no dispersion. The periodic cell is neutral, with one guest, and the sheet free-standing, with no substrate, metal film or field. Energies are static, with no zero-point or thermal terms, and with collinear spin and no spin–orbit coupling.", "search": "The learned potential PET-MAD-S 1.6 proposed the structures: it dropped the atom on up to ten spots of each face (or of one, where they're alike) and put it at 16 random places in the sheet, all within 3.1 Å of the defect's middle, and relaxed 13 ways through, of which 3 had their minima relaxed in DFT. The minima and tops given here were then relaxed in r²SCAN+rVV10, with every atom free and the cell fixed, the tops by a climbing elastic band. The atom was also dropped into the widest channel in r²SCAN+rVV10 itself. The path is the lowest over all those hops, which may be joined through copies by symmetry. Hops that looked far lower than the highest weren't climbed. No path was tried on which the atom stays behind in place of one of the sheet's, so a lower route may exist.", "lab_check": "The barriers are unchecked, as we found no measured one for a metal's passage through a known opening. Against related measurements, mostly on supported sheets or bulk crystals, r²SCAN+rVV10 missed two of our marks. Taking a top under the free atom's energy plus 0.3 eV as passable, it gave 4 of 5 reported outcomes (3 of them inferred with DFT's help), but not the only one that was blocked, Au at bilayer silica. For K on graphene it gave a binding 46% (0.46 eV) stronger, and a height just over 7% lower, than those on graphite, against marks of 25% and 7%. It met our marks on 6 bond lengths in graphene's holes (1.2% off on average; 4 are EXAFS fits of N-doped carbon powders) and on adatoms' sites and magnetism (5 of 6 right, but not Co's site).", "known_errors": "The search can miss a lower path or minimum. A second one, with other random starts and twice the effort, moved 5 of 58 random cases' barriers by over 0.1 eV: one down by 0.4 eV (53%), and four up by 8 to 14%. Another learned potential led DFT to a barrier over 0.1 eV lower in 2 of 27 (by 4 to 5%), and to such a deeper minimum in 1 of 28 (by 7% of its binding). Cells about twice as large moved 10 barriers by 0.05 eV on average (1.5% of their mean, but 45% of the smallest), and their binding energies by up to 7%, though the cases that depend most on the k-mesh weren't among them. In 4 cases VASP, on the same structures, differed by up to 0.02 eV in the barrier (at most 8%) and up to 0.13 eV in the binding energy (29% of that one).", "definitions": "A minimum counts if the guest has pulled none of the sheet's atoms from its place and lies within 3.9 Å of the defect's axis, or else only where no other was found. A landing is the lowest such one that an atom dropped from that side relaxed into, which can lie within the sheet, or at which the proposed paths stopped at over 0.5 Å from the middle on that side, if the way from there has the same top. A barrier is the path's top over that landing, so it leaves out the energy to get away again afterwards. The binding energy is the free atom's and the empty sheet's, less that of the deepest minimum that counts, which needn't lie on the path. A height is over the sheet's middle plane, as that lies about the atom. The solid metal is hcp Ti.", "empty_sheet": {"cell": "B33N35H6", "unstrained_lattice_constant_A": 2.499, "faces_are_alike": true, "widest_straight_channel_radius_to_the_nuclei_A": 1.78, "buckling_A": 1.79, "cell_moment_muB": {"r²SCAN+rVV10": 0.0, "HSE06+rVV10": 0.0, "rev-vdW-DF2": 0.0, "RPBE": 0.0}, "highest_filled_and_lowest_empty_level_from_the_upper_vacuum_eV": {"r²SCAN+rVV10": [-5.99, -0.99], "HSE06+rVV10": [-6.55, -1.15]}, "about": "This is the lowest form that was found from starts near the plain cut. One whose atoms have hopped to other sites could be lower.", "largest_move_as_the_opening_relaxed_A": 1.51}, "free_atom_moment_muB": {"r²SCAN+rVV10": 4.0, "HSE06+rVV10": 2.0, "rev-vdW-DF2": 3.47, "RPBE": 3.67}, "energies": {"barrier_from_above_eV": {"r²SCAN+rVV10": 1.06, "HSE06+rVV10": 1.18, "rev-vdW-DF2": 0.95, "RPBE": 1.06}, "binding_energy_eV": {"r²SCAN+rVV10": 0.91, "HSE06+rVV10": 0.77, "rev-vdW-DF2": 1.0, "RPBE": 0.46}, "top_over_the_free_atom_eV": {"r²SCAN+rVV10": 0.16, "HSE06+rVV10": 0.42, "rev-vdW-DF2": -0.04, "RPBE": 0.6}, "deepest_minimum_over_the_solid_metal_eV": {"r²SCAN+rVV10": 3.97}, "top_over_the_solid_metal_eV": {"r²SCAN+rVV10": 5.03}, "deepest_minimum_over_an_adatom_on_the_perfect_sheet_eV": {"r²SCAN+rVV10": -0.07, "HSE06+rVV10": -0.07, "rev-vdW-DF2": -0.09, "RPBE": -0.09}, "top_over_an_adatom_on_the_perfect_sheet_eV": {"r²SCAN+rVV10": 0.99, "HSE06+rVV10": 1.11, "rev-vdW-DF2": 0.87, "RPBE": 0.97}}, "agreement": {"barrier_from_above": "The 4 functionals span 0.23 eV (22% of r²SCAN+rVV10's value), and agree on the sign.", "binding_energy": "The 4 functionals span 0.54 eV (59% of r²SCAN+rVV10's value), and agree on the sign.", "top_over_the_free_atom": "The 4 functionals span 0.64 eV (400% of r²SCAN+rVV10's value), and differ in sign."}, "rates": {"about": "log₁₀ of the passages a second of an atom at the upper landing, by Arrhenius's law with an assumed, and not calculated, attempt frequency of 10¹³ per second. It leaves out getting away on the far side, and the atom's leaving by easier ways.", "at_100_C": {"r²SCAN+rVV10": -1.3, "HSE06+rVV10": -2.9, "rev-vdW-DF2": 0.2, "RPBE": -1.3, "spread_in_decades": 3.1}, "at_400_C": {"r²SCAN+rVV10": 5.1, "HSE06+rVV10": 4.2, "rev-vdW-DF2": 5.9, "RPBE": 5.1, "spread_in_decades": 1.7}}, "landing_from_above": {"height_A": 2.0, "nearest_neighbours_A": {"N": [2.42, 2.46, 2.55], "B": [2.46, 2.52, 2.56]}, "guest_hirshfeld_moment_muB": 3.2, "guest_bader_charge_e": 0.37, "largest_move_of_a_sheet_atom_A": 0.19, "cell_moment_muB": {"r²SCAN+rVV10": 4.0, "HSE06+rVV10": 4.0, "rev-vdW-DF2": 4.0, "RPBE": 4.0}, "highest_filled_and_lowest_empty_level_from_the_upper_vacuum_eV": {"r²SCAN+rVV10": [-3.22, -1.87], "HSE06+rVV10": [-3.52, -1.91]}}, "top_of_the_path": {"height_A": -0.0, "nearest_neighbours_A": {"H": [2.24, 2.24], "N": [2.25, 2.25]}, "guest_hirshfeld_moment_muB": 2.95, "guest_bader_charge_e": 0.41, "largest_move_of_a_sheet_atom_A": 0.86, "cell_moment_muB": {"r²SCAN+rVV10": 4.0, "HSE06+rVV10": 4.0, "rev-vdW-DF2": 4.0, "RPBE": 4.0}, "highest_filled_and_lowest_empty_level_from_the_upper_vacuum_eV": {"r²SCAN+rVV10": [-2.47, -1.54], "HSE06+rVV10": [-2.93, -1.6]}, "energy_of_bending_the_sheet_alone_eV": 0.9}, "path": {"about": "From above to below, in r²SCAN+rVV10. Energies count from the landing from above, and the images' include the smearing's entropy.", "steps": [{"minimum_eV": 0.0, "height_A": 2.0, "nearest_neighbours_A": {"N": [2.42, 2.46, 2.55], "B": [2.46, 2.52, 2.56]}}, {"hop": "climbed", "top_eV": 0.25, "images_height_A": [2.0, 2.19, 2.02, 2.0, 2.05, 1.8, 1.67], "images_eV": [0.0, 0.17, 0.1, 0.1, 0.25, 0.16, 0.14], "images_cell_moment_muB": [4.0, 4.0, 4.0, 4.0, 4.0, 4.0, 4.0], "its_dips_relaxed": [{"minimum_eV": 0.06, "height_A": 1.97, "nearest_neighbours_A": {"N": [2.43, 2.5, 2.53], "B": [2.46, 2.48, 2.57]}}]}, {"minimum_eV": 0.14, "height_A": 1.67, "nearest_neighbours_A": {"N": [2.35, 2.35], "B": [2.48, 2.49]}}, {"hop": "climbed", "top_eV": 1.06, "images_height_A": [1.67, 2.02, 2.1, 1.4, -0.0, -1.81, -2.0, -2.01, -1.67], "images_eV": [0.14, 0.24, 0.19, 0.72, 1.06, 0.58, 0.09, 0.24, 0.14], "images_cell_moment_muB": [4.0, 4.0, 4.0, 4.0, 4.0, 4.0, 4.0, 4.0, 4.0], "its_dips_relaxed": [{"minimum_eV": 0.06, "height_A": -1.97, "nearest_neighbours_A": {"N": [2.43, 2.5, 2.52], "B": [2.46, 2.48, 2.57]}}]}, {"minimum_eV": 0.14, "height_A": -1.67, "nearest_neighbours_A": {"N": [2.35, 2.35], "B": [2.48, 2.48]}}, {"hop": "a copy of another by symmetry", "top_eV": 0.25, "images_height_A": [-1.67, -1.8, -2.05, -2.0, -2.02, -2.19, -2.0], "images_eV": [0.14, 0.16, 0.25, 0.1, 0.1, 0.17, 0.0], "images_cell_moment_muB": [4.0, 4.0, 4.0, 4.0, 4.0, 4.0, 4.0], "its_dips_relaxed": [{"minimum_eV": 0.06, "height_A": -1.97, "nearest_neighbours_A": {"N": [2.43, 2.5, 2.53], "B": [2.46, 2.48, 2.57]}}]}, {"minimum_eV": 0.0, "height_A": -2.0, "nearest_neighbours_A": {"N": [2.42, 2.46, 2.55], "B": [2.46, 2.52, 2.56]}}], "crosses_this_far_from_the_axis_A": 0.7, "higher_paths_tops_eV": [1.1]}, "structures": {"about": "Cartesian positions in Å, from r²SCAN+rVV10, of the guest and of 24 of the sheet's atoms about its way.", "cell": [[14.996, 0.0, 0.0], [-7.498, 12.987, 0.0], [0.0, 0.0, 14.0]], "empty": ["B -2.49 2.89 -0.25", "N -1.26 2.27 -0.64", "B 1.25 -3.62 0.19", "N 1.32 -2.20 0.01", "N 2.57 -0.04 -0.01", "B 0.00 2.96 -0.64", "N 1.26 2.33 -0.90", "N 0.00 4.36 -0.31", "B 2.54 -1.47 0.00", "B 3.76 0.72 -0.18", "B 2.51 2.92 -0.52", "N -3.78 -2.18 0.30", "B -3.75 0.71 0.24", "N -2.59 -0.04 0.63", "N -3.72 2.15 -0.01", "B -1.27 -3.64 0.52", "B -2.57 -1.48 0.64", "N -1.39 -2.25 0.89", "H -0.58 -1.79 1.28", "H -1.76 0.47 0.88", "H -1.28 1.29 -0.89", "H 1.27 1.40 -1.28", "H 1.71 0.46 0.17", "H 0.46 -1.71 -0.17"], "landing_from_above": ["Ti -0.90 3.30 1.65", "B -2.50 2.87 -0.16", "N -1.24 2.25 -0.55", "B 1.25 -3.61 0.22", "N 1.32 -2.19 0.06", "N 2.56 -0.03 -0.01", "B 0.03 2.94 -0.66", "N 1.28 2.33 -0.98", "N 0.01 4.36 -0.33", "B 2.53 -1.46 0.02", "B 3.76 0.73 -0.20", "B 2.53 2.93 -0.57", "N -3.78 -2.19 0.30", "B -3.76 0.70 0.28", "N -2.61 -0.05 0.70", "N -3.73 2.13 0.03", "B -1.28 -3.64 0.54", "B -2.58 -1.48 0.67", "N -1.40 -2.26 0.94", "H -0.61 -1.80 1.36", "H -1.81 0.45 1.06", "H -1.26 1.25 -0.71", "H 1.29 1.38 -1.32", "H 1.72 0.47 0.22", "H 0.45 -1.70 -0.08"], "top_of_the_path": ["Ti -0.63 0.37 0.00", "B -2.51 2.91 -0.30", "N -1.30 2.32 -0.88", "B 1.27 -3.62 0.24", "N 1.33 -2.21 0.04", "N 2.58 -0.05 -0.04", "B 0.00 2.99 -0.77", "N 1.26 2.34 -1.03", "N 0.01 4.35 -0.31", "B 2.55 -1.47 0.00", "B 3.77 0.71 -0.24", "B 2.52 2.92 -0.59", "N -3.76 -2.19 0.31", "B -3.77 0.72 0.30", "N -2.66 -0.03 0.88", "N -3.71 2.14 0.00", "B -1.27 -3.64 0.59", "B -2.59 -1.50 0.77", "N -1.40 -2.26 1.03", "H -0.59 -1.81 1.44", "H -2.14 0.41 1.65", "H -1.43 1.65 -1.65", "H 1.27 1.41 -1.44", "H 1.75 0.42 0.31", "H 0.51 -1.73 -0.31"]}, "run_times": ["relaxation with r²SCAN+rVV10 in our DFT code (2 atoms): 4 s on 8 vCPUs (AMD EPYC).", "starting structures, relaxed by the learned potential PET-MAD-S 1.6 (74 atoms): 88 s on 4 vCPUs (AMD EPYC).", "r²SCAN+rVV10 relaxations in our DFT code, with searches for lower electronic states, 24 runs (74 to 75 atoms): 31 to 742 s each on 16 vCPUs (AMD EPYC, Intel Xeon).", "a search for resting places and paths, by the learned potential PET-MAD-S 1.6 (75 atoms): 3,677 s on 8 vCPUs (AMD EPYC).", "r²SCAN+rVV10 climbing elastic band in our DFT code, with a search for lower electronic states at its top, 4 runs (75 atoms): 1,119 to 3,060 s each on 16 vCPUs (AMD EPYC).", "single points in our DFT code, with searches for lower electronic states, by r²SCAN+rVV10, rev-vdW-DF2, RPBE, 4 runs (1 to 75 atoms): 43 to 505 s each on 16 vCPUs (AMD EPYC).", "HSE06+rVV10 single point in our DFT code, started from r²SCAN+rVV10's, with searches for lower electronic states, 3 runs (74 to 75 atoms): 24 to 28 s each on one H200.", "single points in our DFT code, with searches for lower electronic states, by r²SCAN+rVV10 (74 atoms): 26 s on 16 vCPUs (AMD EPYC).", "HSE06+rVV10 single point in our DFT code, started from r²SCAN+rVV10's, with searches for lower electronic states (1 atoms): 19 s on one H100.", "r²SCAN+rVV10 single points of the free atom in our DFT code, from 2 starts of its spin, with searches for lower electronic states (1 atoms): 123 s on 8 vCPUs (AMD EPYC).", "rev-vdW-DF2 single points of the free atom in our DFT code, from 2 starts of its spin, with searches for lower electronic states (1 atoms): 105 s on 8 vCPUs (Intel Xeon).", "RPBE single points of the free atom in our DFT code, from 2 starts of its spin, with searches for lower electronic states (1 atoms): 50 s on 8 vCPUs (AMD EPYC).", "HSE06+rVV10 single points of the free atom in our DFT code, from 2 starts of its spin, with searches for lower electronic states (1 atoms): 210 s on 8 vCPUs (AMD EPYC).", "r²SCAN+rVV10 relaxation of the solid metal in our DFT code (2 atoms): 12 s on 8 vCPUs (AMD EPYC)."]}